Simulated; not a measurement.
{"formula": "Li4GdTcO6", "space_group": "C2", "property": "effective masses", "method": {"name": "r²SCAN without spin–orbit coupling or phonons, as the bare bands' conductivity masses, averaged over each edge's carriers at 300 K", "program": "The DFT code and BoltzTraP2 26.3.1"}, "notes": ["A carrier's mass is the harmonic mean over directions.", "The distance to the next band is the least at one k-point, among the states within 0.1 eV of the edge.", "Spin–orbit coupling on its heavy atoms can change the masses markedly.", "The moments are held in their order, which a real crystal may have lost at 300 K. Another order, even of nearly the same energy, can halve or double a heavy mass.", "Values are capped at 50 mₑ. A heavier mass is only rough, and the interpolation's noise can make it far too light.", "The remaining notes are on the crystal's structure and ground state.", "r²SCAN can choose the wrong magnetic order, or give one to a crystal that really has none."], "caution": "Some of these results are doubtful; see the notes after them.", "structure": {"cell": {"a": 5.31, "b": 9.728, "c": 5.158, "beta": 107.11}, "sites": [["Li", "2a", 0, 0, 0], ["Li", "2a", 0, 0.3367, 0], ["Li", "2a", 0, 0.5941, 0], ["Li", "2b", 0, 0.1159, 0.5], ["Gd", "2b", 0, 0.7986, 0.5], ["Tc", "2b", 0, 0.4666, 0.5], ["O", "4c", 0.2055, 0.327, 0.7367], ["O", "4c", 0.2437, 0.471, 0.2607], ["O", "4c", 0.2157, 0.6121, 0.7261]], "relaxed_in": "r²SCAN", "starting_structure": "a calculated one from the Open Quantum Materials Database"}, "values": {"electron_mass_mₑ": 40, "electron_masses_by_direction_mₑ": {"at 2° from c": 34, "along b": 34, "at 2° from the normal to the bc plane": "over 50"}, "electron_density_of_states_mass_mₑ": 14, "effective_density_of_conduction_states_at_300_K_per_cm3": 1.3e+21, "distance_to_the_next_conduction_band_of_its_spin_eV": 0.75, "hole_mass_mₑ": 11, "hole_masses_by_direction_mₑ": {"along a": 4.7, "along b": 37, "normal to the ab plane": 43}, "hole_density_of_states_mass_mₑ": 16, "effective_density_of_valence_states_at_300_K_per_cm3": 1.6e+21, "distance_to_the_next_valence_band_of_its_spin_eV": 0.01}, "ground_state": {"method": "r²SCAN", "program": "dft", "energy_above_hull_meV_per_atom": 71, "magnetic_order": "antiferromagnetic", "kind_of_order_is_decided_in_this_method": false}, "notes_on_the_results": {"notes": ["Electrons: 33.9 mₑ at 2° from c, 34.4 along b and 61 at 2° from the normal to the bc plane, with a harmonic mean of 40.0. Their density-of-states mass, with all bands and valleys, is 13.8 mₑ. At the edge's own wavevector, the next band of its spin lies 0.80 eV higher. Among the states within 0.1 eV of the edge, that vertical distance falls to about 0.75 eV.", "The gap of these bands, 0.54 eV, is well under HSE06's, 1.88, but HSE06 can overstate the gaps of such compounds, so either may be the nearer.", "The real crystal may be a metal, without these band edges.", "The magnetic cell is twice as large as the crystal's primitive cell. That folds the bands, so the next band can be the same one, brought from another wavevector.", "The remaining notes are on the crystal's structure and ground state.", "The magnetic order is undecided, since the lowest states are too close to rank with confidence.", "The gap depends on the order: in r²SCAN and on the same k-points, another state, with a net moment of 5.0 μB per formula unit, has a gap that is 0.21 eV narrower.", "Without a U, the gap in r²SCAN of a compound with moments on an open d shell can be several times too narrow."], "on_the_method": {"known_error": "We have no test on magnets or on bands as narrow as its electrons' and holes', whose masses depend strongly on the functional, and whose real carriers often hop as small polarons."}}, "run_times": {"this_property": ["r²SCAN single point with band energies, 5 runs (24 atoms, 144 k-points, spin-polarised): from 11 s (bands at 1 k-point) to 54 s (bands at 320 k-points) on 16 vCPUs (AMD EPYC), summing to 3.0 min.", "BoltzTraP2, band interpolation and Boltzmann transport (24 atoms, 6 bands, 325 irreducible k-points): 6 s on 4 vCPUs (Intel Xeon).", "Together these used 48 vCPU-minutes."]}}